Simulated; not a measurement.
{"formula": "HgBeSe2", "space_group": "I-42d", "property": "point defect", "of": {"defect": "Al on Be's site"}, "method": {"name": "DD-RSH-CAM supercell at one k-point, with the atoms held where r²SCAN left them after a search in PBEsol, and corrected for its size", "program": "VASP 6.6.1, with our DFT code for the band gap and the permittivities, and pydefect 0.10.1 for the correction", "known_error": "Seventeen donors' levels were 0.19 eV from measured ones on average, but the six deeper than 0.1 eV were 0.4 off and the worst 1.7."}, "notes": ["Charges from +1 to −1 were calculated, in a supercell of 48 atoms whose images lie 10.6 Å apart. There, at one mean-value k-point, away from Γ, VASP relaxed nine defect structures with PBEsol, and then, with r²SCAN, the best at each charge that the defect held. A relaxation stops, often at its first step in the second functional, once it is predicted to gain under 4 meV more in the first or 8 meV in the second, and that gain is counted. One that runs out of steps may have up to 50 meV left. The size correction (after Kumagai and Oba) uses a static permittivity of 14.3 to 17.9 by axis.", "Only the nearest neighbours are listed, so longer bonds may be left out.", "A shallow level's depth isn't the hybrid's own, since the model takes its mass and permittivity from the study in r²SCAN.", "The remaining notes are on the crystal's structure and ground state.", "The gap in r²SCAN is typically 20 to 30% too narrow, by our tests."], "structure": {"cell": {"a": 5.743, "c": 10.849}, "sites": [["Hg", "4a", 0, 0, 0], ["Be", "4b", 0, 0, 0.5], ["Se", "8d", 0.3128, 0.25, 0.125]], "relaxed_in": "r²SCAN", "starting_structure": "a calculated one from the Alexandria database"}, "values": {"host_band_gap_eV": 2.17, "stable_charges": [1, 0], "transition_levels": [{"charges": "+1/0", "above_valence_band_eV": 2.17, "below_conduction_band_eV": 0.0, "kind": "shallow donor"}]}, "ground_state": {"method": "r²SCAN", "program": "our DFT code", "energy_above_hull_meV_per_atom": 30, "magnetic_order": "none"}, "notes_on_the_results": {"notes": ["VASP then ran DD-RSH-CAM on three of the defect's structures and on the perfect cell, with the atoms held. Those are the states that were stable in r²SCAN or might become so, and the hybrid hasn't tested any other charge. The valence-band top is the perfect cell's highest level, moved by r²SCAN's step from its k-point to the true top, and the gap of 2.2 eV is DD-RSH-CAM's by our DFT code. These values leave out spin–orbit coupling, which narrows the ground state's gap by 0.08 eV. DD-RSH-CAM's share of exact exchange falls from 100% at short range to 13% at long range, which is the inverse of the crystal's electronic permittivity, and is half way between at 0.4 Å.", "As the Fermi level rises through the gap, the defect's charge goes from +1 to 0. (+1/0) is shallow: no deeper state of its electron was found, and a hydrogen-like model with a calculated band mass of 0.16 free-electron masses binds it by under 0.01 eV. No negative state was found to be stable in the gap (though the crossing (+1/−1) lies only 0.50 eV inside the conduction band).", "Counting from the valence-band top, the study from r²SCAN's energies, in HSE06's gap of 1.9 eV, has (+1/0) shallow, under 0.01 eV from the conduction-band bottom by a hydrogen-like model.", "At a charge of +1, it has 4 Se at 2.37 Å, where Be had 4 Se at 2.25 Å.", "In DD-RSH-CAM some of the charge is in a band at a charge of 0, so that state is left out.", "At a charge of −1 the extra electrons spread widely from each of the search's usual starting structures that settled in PBEsol, whose conduction band lies too low. So three distorted starting structures were relaxed again at a k-point where that band lies 0.38 eV higher. The lowest structure that kept those electrons localised was relaxed in r²SCAN at the usual k-point, and kept them there too.", "These further numbers aren't settled. A state at a charge of 0 isn't counted, since some of the charge is in a band. If it is counted, then by DD-RSH-CAM's own states, at +1, 0 and −1, (+1/0) lies 0.56 eV inside the conduction band. The energy of so spread an electron depends on the cell. At its one k-point, the perfect crystal's lowest empty level lies 0.97 eV above the conduction-band bottom, and the electron gains up to 0.23 eV by exchange with itself."]}, "run_times": {"this_property": ["Our DFT code, r²SCAN DFPT permittivity and Born charges with their ground state (8 atoms, 147 k-points, further k-points of its own for the field's response): 33 s on 16 vCPUs (AMD EPYC).", "Our DFT code, RPA@r²SCAN dielectric matrix at one q-point with its ground state (8 atoms, 4 k-points, 746 empty bands, 150 eV screening cutoff): 13 s on 16 vCPUs (AMD EPYC).", "Our DFT code, DD-RSH-CAM single point (8 atoms, 75 k-points): 36 s on 16 vCPUs (AMD EPYC).", "Our DFT code, DD-RSH-CAM's screened stand-in single point with band energies (8 atoms, 75 k-points, bands at 1 k-point): 33 s on 16 vCPUs (AMD EPYC).", "Our DFT code, r²SCAN single point (8 atoms, 75 k-points): 6 s on 4 vCPUs (AMD EPYC).", "Our DFT code, HSE06 single point with band energies (8 atoms, 75 k-points, bands at 1 k-point): 32 s on 16 vCPUs (AMD EPYC).", "Our DFT code, r²SCAN single point with band energies (8 atoms, 5×5×5 k-mesh, bands at 4 k-points): 8 s on 4 vCPUs (AMD EPYC).", "Our DFT code, r²SCAN DFPT Γ-point phonons, permittivity and Born charges with their ground state (8 atoms, 147 k-points, further k-points of its own for the field's response): 46 s on 16 vCPUs (AMD EPYC).", "pydefect, finite-size charge corrections, 11 runs: 1 to 5 s each on 4 vCPUs, summing to 27 s.", "Its runs, timed or not, include those on the perfect crystal, and the semilocal search for the defect's structures."]}}